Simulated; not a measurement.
{"formula": "C9H7FeO4", "space_group": "P-1", "property": "Bader charges", "method": {"name": "r²SCAN+rVV10, with Bader's analysis of the density", "program": "our DFT code", "known_error": "In our tests on over 100 crystals, our DFT code's and VASP's mean charges of an element differed by 0.01 e in the median, and by about 0.3 e at most, in perchlorates, where our DFT code's match a calculation with all the electrons."}, "notes": ["Sites are numbered by element in the order of the structure's list, and are given only where an element's atoms differ by 0.05 e or more.", "A Bader charge is not an oxidation state: in a salt it's usually smaller, and in an alloy it also counts how the atoms share the space.", "Our own script averages the atoms' charges, and gives any maximum of the density on a bond between two like atoms of a non-metal or metalloid to those atoms.", "The remaining notes are on the crystal's structure and ground state.", "In a crystal of molecules, the gap in r²SCAN+rVV10 was typically 35 to 45% narrower than by G₀W₀ in our tests."], "values": {"mean_charges_e": {"Fe": 0.85, "H": 0.1, "C": 0.36, "O": -1.2}, "charges_of_unlike_sites_e": {"H1": 0.14, "H2": 0.12, "H3": 0.13, "H4": 0.07, "H5": 0.06, "H6": 0.06, "H7": 0.15, "C1": -0.13, "C2": -0.1, "C3": -0.14, "C4": 0.78, "C5": 0.98, "C6": -0.12, "C7": 0.42, "C8": -0.13, "C9": 1.66, "O1": -1.15, "O2": -1.2, "O3": -1.21, "O4": -1.22}, "mean_basin_volumes_Å3": {"Fe": 8.9, "H": 6.0, "C": 9.0, "O": 17.7}}, "structure": {"cell": {"a": 6.449, "b": 6.648, "c": 9.909, "alpha": 88.9, "beta": 87.16, "gamma": 74.06}, "sites": [["Fe", "2i", 0.0013, 0.4863, 0.3743], ["H", "2i", 0.1071, 0.4787, 0.8954], ["H", "2i", 0.178, 0.8014, 0.7539], ["H", "2i", 0.1693, 0.0342, 0.3948], ["H", "2i", 0.1719, 0.0232, 0.9816], ["H", "2i", 0.3845, 0.9538, 0.0977], ["H", "2i", 0.411, 0.8169, 0.942], ["H", "2i", 0.4512, 0.2607, 0.3473], ["C", "2i", 0.0038, 0.4215, 0.1715], ["C", "2i", 0.033, 0.7506, 0.7545], ["C", "2i", 0.1489, 0.1644, 0.3251], ["C", "2i", 0.1669, 0.6027, 0.4873], ["C", "2i", 0.1893, 0.2756, 0.6485], ["C", "2i", 0.2129, 0.4402, 0.2028], ["C", "2i", 0.2983, 0.8962, 0.0223], ["C", "2i", 0.3, 0.2815, 0.2992], ["C", "2i", 0.3247, 0.5899, 0.1476], ["O", "2i", 0.1918, 0.752, 0.0847], ["O", "2i", 0.3013, 0.6926, 0.4759], ["O", "2i", 0.3112, 0.1162, 0.6679], ["O", "2i", 0.4831, 0.4321, 0.8446]], "relaxed_in": "r²SCAN+rVV10", "starting_structure": "a measured one from the Crystallography Open Database"}, "ground_state": {"method": "r²SCAN+rVV10", "program": "our DFT code", "energy_above_hull_meV_per_atom": 270, "magnetic_order": "none"}, "run_times": {"this_property": ["Our DFT code, r²SCAN+rVV10 single point with Bader charges (42 atoms, 100 k-points): 34 s on 16 vCPUs (AMD EPYC)."]}}